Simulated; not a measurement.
{"formula": "GdNbO4", "space_group": "P2/c", "property": "dielectric response", "method": {"name": "r²SCAN finite displacements for the vibrations and the Born charges, by forces and Berry phases, and HSE06 perturbation theory for the electronic permittivity, at 0 K, in its magnetic order", "program": "dft", "known_error": "In our tests of this method on magnetic insulators in which HSE06 gave a value, most of them with a U, the electronic permittivity was typically 5% from the measured one (12 crystals, whose mean errors reached 10%), and the static one typically 7% (15, many measured at room temperature, whose mean errors reached 21%)."}, "notes": ["Perturbation theory here doesn't take r²SCAN with spin, so the electronic permittivity is HSE06's, on the same structure.", "The indices and the reflectance, at normal incidence, hold well below the gap and above the vibrations, and the polarisability is by Clausius and Mossotti's relation. A single permittivity is a mean over directions, and the single index and the reflectance follow from the mean electronic permittivity. The principal indices are listed lowest first, and the birefringence is their spread.", "Tensors have x along a and y in the plane of a and b, and a Born tensor is that of the atom at its site's listed position, with a row for each direction of the field. An element's sites are numbered in the structure's order.", "The listed frequencies are harmonic, at Γ and transverse, with each degenerate set given once. Stability away from Γ wasn't calculated.", "The remaining notes are on the crystal's structure and ground state.", "In a wide-gap oxide of Ti, V, Nb, Ta, Mo or W, the gap in r²SCAN is typically 0 to 15% below the measured edge of absorption, by our tests.", "r²SCAN can choose the wrong magnetic order, or give one to a crystal that really has none."], "values": {"static_permittivity": 16.8, "electronic_permittivity": 4.38, "ionic_permittivity": 12.4, "refractive_index": 2.09, "principal_refractive_indices": [2.06, 2.064, 2.152], "birefringence": 0.092, "reflectance_below_the_gap": 0.125, "electronic_polarisability_Å3_per_formula_unit": 9.55, "static_permittivity_tensor": [[21.1, 0, 3.0], [0, 14.1, 0], [3.0, 0, 15.2]], "electronic_permittivity_tensor": [[4.57, 0, 0.14], [0, 4.26, 0], [0.14, 0, 4.31]], "born_charges_e": [{"site": "Gd", "mean": 4.35, "tensor": [[4.86, 0, 0.17], [0, 4.0, 0], [0.15, 0, 4.2]]}, {"site": "Nb", "mean": 5.6, "tensor": [[5.79, 0, 0.29], [0, 5.56, 0], [0.44, 0, 5.46]]}, {"site": "O1", "mean": -2.49, "tensor": [[-2.66, -1.18, -0.93], [-1.22, -2.64, -0.35], [-1.01, -0.36, -2.18]]}, {"site": "O2", "mean": -2.48, "tensor": [[-2.66, 0.25, 0.7], [0.22, -2.14, -0.51], [0.71, -0.46, -2.65]]}], "infrared_active_frequencies_cm-1": [158, 163, 181, 195, 236, 265, 283, 315, 382, 401, 527, 535, 589, 650, 774], "permittivity_that_each_adds": [0.67, 0.89, 3.54, 0.52, 0.86, 0.39, 1.08, 0.02, 1.1, 0.98, 0.09, 0.92, 0.49, 0.81, 0.07], "other_optical_frequencies_cm-1": [115, 122, 129, 162, 176, 203, 244, 294, 311, 350, 393, 403, 479, 479, 631, 646, 673, 799], "highest_polar_longitudinal_frequency_cm-1": 849}, "structure": {"cell": {"a": 5.154, "b": 5.495, "c": 5.363, "beta": 95.86}, "sites": [["Gd", "2e", 0, 0.2404, 0.25], ["Nb", "2f", 0.5, 0.6999, 0.25], ["O", "4g", 0.2555, 0.0836, 0.5995], ["O", "4g", 0.2668, 0.4397, 0.9811]], "relaxed_in": "r²SCAN", "starting_structure": "a calculated one from the Alexandria database"}, "ground_state": {"method": "r²SCAN", "program": "dft", "energy_above_hull_meV_per_atom": 0, "magnetic_order": "antiferromagnetic"}, "notes_on_the_results": {"notes": ["Of the 12.4 that the ions add to the mean permittivity, 3.54 comes from the vibration at 181 cm⁻¹ (kinetic energy 48% O, 38% Gd and 15% Nb), 1.10 from that at 382 cm⁻¹ (86% O and 13% Nb) and 1.08 from that at 283 cm⁻¹ (70% O and 27% Nb). The lowest vibration that adds 0.1 or more is at 158 cm⁻¹ (48% Gd, 40% Nb and 12% O), and adds 0.67. The polar vibrations' mean frequency, weighted by what each adds and taken over inverse squares, is 229 cm⁻¹.", "The lowest optical vibration's kinetic energy is 89% Gd, and the highest one's 94% O.", "The structure's symmetry forbids piezoelectricity.", "For comparison, the crystal was relaxed again and calculated wholly in PBEsol. Its volume there is 1.8% smaller. Its gap on the k-mesh is then 3.31 eV. That gives a mean electronic permittivity of 5.21 and a static one of 18.1, with the lowest vibration at 113 cm⁻¹. That relaxation, and any run in PBEsol with phonons or Berry phases, count in this record's times, but not in its values."]}, "run_times": {"this_property": ["r²SCAN finite-difference Γ-point phonons with their ground state (12 atoms, 72 k-points, spin-polarised): 2.4 min on 16 vCPUs (AMD EPYC).", "r²SCAN single point with Berry-phase polarisation (12 atoms, 5×5×5 k-mesh, spin-polarised): 50 s on 4 vCPUs (Intel Xeon).", "r²SCAN single point with Berry-phase polarisation, 18 runs (12 atoms, 5×5×5 k-mesh, spin-polarised): 8 to 27 s each on 16 vCPUs, summing to 4.3 min.", "HSE06 single point (12 atoms, 3×3×3 k-mesh, spin-polarised): 17 s on 16 vCPUs (AMD EPYC).", "HSE06 DFPT permittivity and Born charges with their ground state (12 atoms, 3×3×3 k-mesh, further k-points of its own for the field's response, spin-polarised): 4.4 min on 16 vCPUs (Intel Xeon).", "PBEsol single point, 2 runs (12 atoms, spin-polarised): 27 s (72 k-points) and 53 s (280 k-points) on 4 vCPUs (AMD EPYC).", "PBEsol relaxation (12 atoms, 72 k-points, spin-polarised, 7 steps): 14 s on 16 vCPUs (AMD EPYC).", "PBEsol single point with band energies, 3 runs (12 atoms, 280 k-points, spin-polarised): from 18 s (bands at 29 k-points) to 29 s (bands at 148 k-points) on 16 vCPUs (AMD EPYC), summing to 65 s.", "PBEsol DFPT Γ-point phonons, permittivity and Born charges with their ground state (12 atoms, 72 k-points, further k-points of its own for the field's response, spin-polarised): 42 s on 16 vCPUs (AMD EPYC).", "Together these used 3.7 vCPU-hours."]}}